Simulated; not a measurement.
{"formula": "CdInSbSe", "space_group": "R3m", "property": "electronic permittivity and Born charges", "method": {"name": "HSE06 perturbation theory, with the ions held, on the structure from r²SCAN+rVV10", "program": "dft", "known_error": "In our tests of HSE06 on 19 crystals without moments, the electronic permittivity was typically 2% from the measured one, and at worst 35% too low."}, "notes": ["The indices and the reflectance, at normal incidence, hold well below the gap and above the vibrations, and the polarisability is by Clausius and Mossotti's relation. A single permittivity is a mean over directions, and the single index and the reflectance follow from the mean electronic permittivity. The principal indices are listed lowest first, and the birefringence is their spread.", "Tensors have x along a and y in the plane of a and b, and a Born tensor is that of the atom at its site's listed position, with a row for each direction of the field.", "The structure's stability wasn't tested in HSE06.", "The remaining notes are on the crystal's structure and ground state.", "With spin–orbit coupling a gap in r²SCAN+rVV10 is usually too narrow, so it needn't be nearer the real one than the gap without."], "caution": "Some of these results are doubtful; see the notes after them.", "structure": {"cell": {"a": 4.493, "c": 21.742}, "sites": [["Cd", "3a", 0, 0, 0], ["In", "3a", 0, 0, 0.506], ["Sb", "3a", 0, 0, 0.1282], ["Se", "3a", 0, 0, 0.6278]], "relaxed_in": "r²SCAN+rVV10", "starting_structure": "a guess, made by putting other elements into a structure that a learned potential had relaxed, and scaling its cell"}, "values": {"electronic_permittivity": 9.42, "refractive_index": 3.07, "principal_refractive_indices": [2.955, 3.125, 3.125], "birefringence": 0.171, "reflectance_below_the_gap": 0.259, "electronic_polarisability_Å3_per_formula_unit": 22.3, "electronic_permittivity_tensor": [[9.77, 0, 0], [0, 9.77, 0], [0, 0, 8.73]], "born_charges_e": [{"site": "Cd", "mean": 2.25, "tensor": [[2.2, 0, 0], [0, 2.2, 0], [0, 0, 2.34]]}, {"site": "In", "mean": 2.41, "tensor": [[2.39, 0, 0], [0, 2.39, 0], [0, 0, 2.44]]}, {"site": "Sb", "mean": -1.98, "tensor": [[-2.13, 0, 0], [0, -2.13, 0], [0, 0, -1.68]]}, {"site": "Se", "mean": -2.68, "tensor": [[-2.47, 0, 0], [0, -2.47, 0], [0, 0, -3.1]]}]}, "ground_state": {"method": "r²SCAN+rVV10", "program": "dft", "energy_above_hull_meV_per_atom": 35, "magnetic_order": "none"}, "notes_on_the_results": {"notes": ["The field's first k-mesh was too coarse, so HSE06's response is from a finer one.", "Where the gap without exact exchange is narrow or closed, as it is here, HSE06's electronic permittivity can be far off.", "Spin–orbit coupling closes the gap in r²SCAN+rVV10, so these values, which leave it out, may be far off.", "The remaining notes are on the crystal's structure and ground state.", "In r²SCAN+rVV10, a gap as narrow as this crystal's is often half the real one, or less."]}, "run_times": {"this_property": ["HSE06 single point (4 atoms, 64 k-points): 15 s on 16 vCPUs (AMD EPYC).", "HSE06 DFPT permittivity and Born charges with their ground state (4 atoms, 64 k-points): 4.3 min on 16 vCPUs (AMD EPYC).", "HSE06 DFPT permittivity and Born charges with their ground state (4 atoms, 256 k-points, 864-point non-uniform k-mesh for the field's response in a reduced basis, 3×3×3 k-mesh for the exact exchange in that response): 9.9 min on 32 vCPUs (AMD EPYC).", "Together these used 6.5 vCPU-hours."]}}